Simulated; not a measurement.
{"formula": "Y2ScIn9", "space_group": "P4/mmm", "property": "orbital make-up of the electronic states", "method": {"name": "r²SCAN, with Löwdin's projections of the states", "program": "our DFT code", "known_error": "In our tests on 61 crystals, our DFT code and VASP agreed within 0.05 eV on a centre and 1 point on a share nine times in ten, but another choice of orbitals often changes a share by 10 to 60% of itself, and typically moves a centre by 0.1 eV, or by 0.3 for an early metal's d and 0.7 for a metal's p."}, "notes": ["Our DFT code projects the states on free atoms' orbitals, made orthogonal by Löwdin's method, and our own script averages over energy, so counts and shares are approximate.", "A shell's centre is the mean energy of the middle 80% of its filled states, over all its element's atoms, and its marks are the means around their 10% and 90% points. Its count includes its share of the bonds, so a formally empty shell has one too.", "Energies are from the Fermi level, and states are counted down to −17 eV. A shell may have gaps between its marks, so its centre is a mean and needn't be a level. Weight in a distant band can pull a mark far out, and the centre too.", "Densities of states are of both spins, and are converged to about 5%, except beside narrow peaks and in dips. Those at the Fermi level are averaged over about 0.1 eV, so beside a steep edge they take in its tail.", "The rest of the states lies in shells that aren't named, such as most elements' outer s, or in no orbital, as between the atoms. Most metals' empty p shells aren't projected on, so their neighbours' counts and shares take in part of that weight.", "The d shells of Y and Sc are wide enough to take in part of the neighbours' states, so their weight in the filled states and at the Fermi level can be too high.", "These states are calculated without spin–orbit coupling, which would split In 5p."], "values": {"filled_shells": {"Y 4d": {"electrons_per_atom": 2.4, "centre_eV": -2.24, "lower_mark_eV": -5.9, "upper_mark_eV": -0.4}, "Sc 3d": {"electrons_per_atom": 2.0, "centre_eV": -1.69, "lower_mark_eV": -5.1, "upper_mark_eV": -0.3}, "In 5s": {"electrons_per_atom": 1.1, "centre_eV": -5.57, "lower_mark_eV": -8.7, "upper_mark_eV": -1.8}, "In 5p": {"electrons_per_atom": 2.0, "centre_eV": -3.26, "lower_mark_eV": -7.5, "upper_mark_eV": -0.8}}, "states_at_the_fermi_level_per_eV_per_atom": 0.47, "mean_states_per_eV_per_atom_in_ranges_from_the_fermi_level": {"−1.5 to 0 eV": 0.46, "−0.3 to 0 eV": 0.46, "0 to 0.3 eV": 0.38, "0 to 1.5 eV": 0.48}, "shares_at_the_fermi_level_percent": {"In 5p": 43, "In 5s": 22, "Y 4d": 19, "Sc 3d": 13, "the rest": 4}, "states_at_the_fermi_level_per_eV_per_atom_of_its_element": {"Y 4d": 0.53, "Sc 3d": 0.72, "In 5s": 0.13, "In 5p": 0.27}}, "structure": {"cell": {"a": 4.577, "c": 13.725}, "sites": [["Y", "2g", 0, 0, 0.3298], ["Sc", "1a", 0, 0, 0], ["In", "1c", 0.5, 0.5, 0], ["In", "2e", 0, 0.5, 0.5], ["In", "2h", 0.5, 0.5, 0.3314], ["In", "4i", 0, 0.5, 0.1601]], "relaxed_in": "r²SCAN", "starting_structure": "a calculated one from the Alexandria database"}, "ground_state": {"method": "r²SCAN", "program": "our DFT code", "energy_above_hull_meV_per_atom": 2, "magnetic_order": "none"}, "notes_on_the_results": {"notes": ["Within 1.5 eV of the Fermi level the density of states, per eV and atom and averaged over about 0.1 eV, is highest (0.74) at the upper end of that range. Within 1.5 eV of the Fermi level it is lowest (0.33) at +0.30 eV."]}, "run_times": {"this_property": ["Our DFT code, r²SCAN single point with density of states (12 atoms, 192 k-points, 980-point k-mesh for the density of states): 24 s on 16 vCPUs (AMD EPYC)."]}}